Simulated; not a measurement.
{"formula": "Ti4Ir2Pt3", "space_group": "C2/m", "property": "plasma frequency and Fermi velocity", "method": {"name": "r²SCAN", "program": "The DFT code and BoltzTraP2 26.3.1", "known_error": "In our tests on 28 metals, its plasma frequencies missed the measured ones by 13% in the median and were mostly too high, most of all in the magnets Fe and FeSn, at 1.7 and 2.6 times the measured."}, "notes": ["BoltzTraP2 interpolated the bands from 1214 irreducible k-points. The sums over the Fermi surface are at 300 K, without spin–orbit coupling. The plasma frequency is Drude's, unscreened. All electrons are taken to have one mean free path λ, which isn't calculated. Correlations that make electrons heavier are left out.", "These are the figures of the magnetic order that is given, and can change much with that order.", "The remaining notes are on the crystal's structure and ground state.", "r²SCAN can give a metal moments that are too large, or that the real one lacks, and can choose the wrong order."], "caution": "The crystal's structure or ground state is in some doubt; see the notes after the results.", "values": {"plasma_frequency_eV": 2.9, "rms_fermi_velocity_1e5_m_per_s": 2.86, "resistivity_times_mean_free_path_1e-16_ohm_m2": 19.0, "lowest_plasma_frequency_eV": 2.51, "highest_plasma_frequency_eV": 3.26, "resistivity_times_mean_free_path_along_best_axis_1e-16_ohm_m2": 15.7, "resistivity_times_mean_free_path_along_worst_axis_1e-16_ohm_m2": 23.9, "spin_polarisation_of_current_percent": -7}, "structure": {"cell": {"a": 8.537, "b": 3.934, "c": 8.35, "beta": 103.66}, "sites": [["Ti", "4i", 0.0207, 0, 0.3357], ["Ti", "4i", 0.3327, 0, 0.1108], ["Ir", "4i", 0.3303, 0, 0.7839], ["Pt", "2a", 0, 0, 0], ["Pt", "4i", 0.3367, 0, 0.4356]], "relaxed_in": "r²SCAN", "starting_structure": "a calculated one from the Alexandria database"}, "ground_state": {"method": "r²SCAN", "program": "dft", "energy_above_hull_meV_per_atom": 72, "magnetic_order": "ferromagnetic", "kind_of_order_is_decided_in_this_method": false}, "notes_on_the_results": {"notes": ["The plasma frequency is 3.26 eV at 9° from [10−1], 2.89 along b and 2.51 at 8° from [101], with a root mean square of 2.90.", "The resistivity times λ is 15.7 × 10⁻¹⁶ Ω m² along [10−1], 19.1 along b and 23.9 at 2° from [101], with a harmonic mean of 19.0.", "The mean plasma frequency is 1.97 eV for the majority spin and 2.13 eV for the minority spin, which add in squares. In these sums the two spins have 0.38 and 0.22 states per eV and atom, with root-mean-square velocities of 2.44 and 3.47 × 10⁵ m/s. With one relaxation time, the current's spin polarisation is 7%, in favour of the minority spin.", "The remaining notes are on the crystal's structure and ground state.", "The magnetic order is undecided, since the lowest states are too close to rank with confidence."]}, "run_times": {"this_property": ["r²SCAN single point with band energies, 6 runs (9 atoms, 784 k-points, spin-polarised): from 32 s to 57 s (both of those: bands at 607 k-points) on 16 vCPUs, summing to 4.3 min.", "BoltzTraP2, band interpolation and Boltzmann transport, 3 runs (9 atoms): from 4 s (13 bands, 164 irreducible k-points) to 11 s (14 bands, 1,214 irreducible k-points) on 4 vCPUs (AMD EPYC), summing to 21 s.", "Together these used 71 vCPU-minutes."]}}